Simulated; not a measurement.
{"series": "Core levels after adsorption of SiMe3(OMe) on hydroxylated crystalline oxides", "what_changes": "the oxide", "about": "These values are gathered from the members' own records, and the series may have further members that aren't given here. A pair of members is compared in the methods that have both. The methods disagree on it if two put it in opposite orders, each by more than any stated margin, and it's otherwise too close to tell if one is within that margin. Signs are counted likewise. A percentage is null where the mean size is within the margin. Agreement between methods doesn't show that they're right.", "quantities": [{"quantity": "Si 2p3/2 binding energy from the clean face's vacuum level, in eV", "methods_and_checks": ["Plane-wave PAW DFT in VASP 6.6.1, as the difference of total energies with and without a core hole, corrected on a surface for the hole's periodic images. Each functional takes the same structure, which r²SCAN+rVV10 in our DFT code relaxed, mostly from a learned potential's proposal. Each element's binding energies are tied to one measured line, so the functionals' agreement on their size shows little, and it's their changes between members that test them. The runs have a frozen core, and on our test molecules r²SCAN's 2p shifts of Al, Si, P and S were on average 6 to 7% larger than all-electron PySCF's, by up to 0.6 eV, and some metals' were off by as large a share or more. A small shift whose initial- and final-state parts nearly cancel can be off by a larger one. A member with unlike atoms of an element gives the sort that its note names. Unless the quantity names an element, that atom can be of another element from one member to the next, as the one that binds comes first. Outside metals each face has its own zero, its vacuum level, so a change of binding energy between faces includes that of their potentials, and spectra wouldn't show it as it stands. Members can differ in their site and coverage, and their own records have the known errors."], "members": [{"member": "hydroxylated α-Al₂O₃(0001), with 15.3 bridging OH per nm²", "note": "2p3/2 of Si in SiMe3(OMe) (which has no bond to the surface), bonded to O and 3 C; its sort is unchecked against measurements", "r²SCAN": 105.77, "HSE06": 105.79, "PBEsol": 105.72}, {"member": "α-cristobalite SiO₂(101) with 4.9 single silanols per nm²", "note": "2p3/2 of Si in SiMe3(OMe) (which has no bond to the surface), bonded to O and 3 C; its sort is unchecked against measurements", "r²SCAN": 106.49, "HSE06": 106.51, "PBEsol": 106.44}, {"member": "hydroxylated monoclinic ZrO₂(-111), with 4.5 bridging OH per nm²", "note": "2p3/2 of Si in SiMe3(OMe), bonded to O and 3 C; its sort is unchecked against measurements", "r²SCAN": 106.16, "HSE06": 106.2, "PBEsol": 106.1}, {"member": "hydroxylated monoclinic HfO₂(-111), with 2.3 terminal OH and 2.3 bridging OH per nm²", "note": "2p3/2 of Si in SiMe3(OMe), bonded to O and 3 C; its sort is unchecked against measurements", "r²SCAN": 106.56, "HSE06": 106.6, "PBEsol": 106.48}], "agreement": {"margin": 0.1, "all methods": {"on_each_member's_sign": {"agree": 4, "disagree": 0}, "on_each_pair's_order": {"agree": 5, "disagree": 0, "too_close_to_tell": 1}}, "HSE06 against r²SCAN": {"on_each_member's_sign": {"agree": 4, "disagree": 0}, "on_each_pair's_order": {"agree": 5, "disagree": 0, "too_close_to_tell": 1}, "mean_difference": 0.03, "mean_absolute_difference_as_percent_of_the_mean_size": 0.0, "mean_absolute_difference_in_changes_between_members_as_percent_of_their_mean_size": 3.0}, "PBEsol against r²SCAN": {"on_each_member's_sign": {"agree": 4, "disagree": 0}, "on_each_pair's_order": {"agree": 5, "disagree": 0, "too_close_to_tell": 1}, "mean_difference": -0.06, "mean_absolute_difference_as_percent_of_the_mean_size": 0.1, "mean_absolute_difference_in_changes_between_members_as_percent_of_their_mean_size": 3.7}}}, {"quantity": "shift from free SiMe3(OMe)'s Si bonded to O and 3 C, in eV", "methods_and_checks": ["Plane-wave PAW DFT in VASP 6.6.1, as the difference of total energies with and without a core hole, corrected on a surface for the hole's periodic images. Each functional takes the same structure, which r²SCAN+rVV10 in our DFT code relaxed, mostly from a learned potential's proposal. Each element's binding energies are tied to one measured line, so the functionals' agreement on their size shows little, and it's their changes between members that test them. The runs have a frozen core, and on our test molecules r²SCAN's 2p shifts of Al, Si, P and S were on average 6 to 7% larger than all-electron PySCF's, by up to 0.6 eV, and some metals' were off by as large a share or more. A small shift whose initial- and final-state parts nearly cancel can be off by a larger one. A member with unlike atoms of an element gives the sort that its note names. Unless the quantity names an element, that atom can be of another element from one member to the next, as the one that binds comes first. Outside metals each face has its own zero, its vacuum level, so a change of binding energy between faces includes that of their potentials, and spectra wouldn't show it as it stands. Members can differ in their site and coverage, and their own records have the known errors."], "members": [{"member": "hydroxylated α-Al₂O₃(0001), with 15.3 bridging OH per nm²", "note": "2p3/2 of Si in SiMe3(OMe) (which has no bond to the surface), bonded to O and 3 C; counted from free SiMe3(OMe)'s Si bonded to O and 3 C; its sort is unchecked against measurements", "r²SCAN": -0.55, "HSE06": -0.55, "PBEsol": -0.58}, {"member": "α-cristobalite SiO₂(101) with 4.9 single silanols per nm²", "note": "2p3/2 of Si in SiMe3(OMe) (which has no bond to the surface), bonded to O and 3 C; counted from free SiMe3(OMe)'s Si bonded to O and 3 C; its sort is unchecked against measurements", "r²SCAN": 0.18, "HSE06": 0.17, "PBEsol": 0.13}, {"member": "hydroxylated monoclinic ZrO₂(-111), with 4.5 bridging OH per nm²", "note": "2p3/2 of Si in SiMe3(OMe), bonded to O and 3 C; counted from free SiMe3(OMe)'s Si bonded to O and 3 C; its sort is unchecked against measurements", "r²SCAN": -0.15, "HSE06": -0.14, "PBEsol": -0.21}, {"member": "hydroxylated monoclinic HfO₂(-111), with 2.3 terminal OH and 2.3 bridging OH per nm²", "note": "2p3/2 of Si in SiMe3(OMe), bonded to O and 3 C; counted from free SiMe3(OMe)'s Si bonded to O and 3 C; its sort is unchecked against measurements", "r²SCAN": 0.24, "HSE06": 0.26, "PBEsol": 0.17}], "agreement": {"margin": 0.1, "all methods": {"on_each_member's_sign": {"agree": 4, "disagree": 0}, "on_each_pair's_order": {"agree": 5, "disagree": 0, "too_close_to_tell": 1}}, "HSE06 against r²SCAN": {"on_each_member's_sign": {"agree": 4, "disagree": 0}, "on_each_pair's_order": {"agree": 5, "disagree": 0, "too_close_to_tell": 1}, "mean_difference": 0.005, "mean_absolute_difference_as_percent_of_the_mean_size": 3.6, "mean_absolute_difference_in_changes_between_members_as_percent_of_their_mean_size": 3.7}, "PBEsol against r²SCAN": {"on_each_member's_sign": {"agree": 4, "disagree": 0}, "on_each_pair's_order": {"agree": 5, "disagree": 0, "too_close_to_tell": 1}, "mean_difference": -0.0525, "mean_absolute_difference_as_percent_of_the_mean_size": 18.7, "mean_absolute_difference_in_changes_between_members_as_percent_of_their_mean_size": 4.8}}}, {"quantity": "O 1s binding energy from the clean face's vacuum level, in eV", "methods_and_checks": ["Plane-wave PAW DFT in VASP 6.6.1, as the difference of total energies with and without a core hole, corrected on a surface for the hole's periodic images. Each functional takes the same structure, which r²SCAN+rVV10 in our DFT code relaxed, mostly from a learned potential's proposal. Each element's binding energies are tied to one measured line, so the functionals' agreement on their size shows little, and it's their changes between members that test them. The runs have a frozen core, and on our test molecules r²SCAN's 2p shifts of Al, Si, P and S were on average 6 to 7% larger than all-electron PySCF's, by up to 0.6 eV, and some metals' were off by as large a share or more. A small shift whose initial- and final-state parts nearly cancel can be off by a larger one. A member with unlike atoms of an element gives the sort that its note names. Unless the quantity names an element, that atom can be of another element from one member to the next, as the one that binds comes first. Outside metals each face has its own zero, its vacuum level, so a change of binding energy between faces includes that of their potentials, and spectra wouldn't show it as it stands. Members can differ in their site and coverage, and their own records have the known errors."], "members": [{"member": "hydroxylated α-Al₂O₃(0001), with 15.3 bridging OH per nm²", "note": "1s of O in SiMe3(OMe) (which has no bond to the surface), bonded to C and Si; its sort is unchecked against measurements", "r²SCAN": 537.01, "HSE06": 536.96, "PBEsol": 537.08}, {"member": "α-cristobalite SiO₂(101) with 4.9 single silanols per nm²", "note": "1s of O in SiMe3(OMe) (which has no bond to the surface), bonded to C and Si; its sort is unchecked against measurements", "r²SCAN": 538.03, "HSE06": 537.99, "PBEsol": 538.1}, {"member": "hydroxylated monoclinic ZrO₂(-111), with 4.5 bridging OH per nm²", "note": "1s of O in SiMe3(OMe), bonded to C and Si, and to Zr of the surface; its sort is unchecked against measurements", "r²SCAN": 537.52, "HSE06": 537.5, "PBEsol": 537.57}, {"member": "hydroxylated monoclinic HfO₂(-111), with 2.3 terminal OH and 2.3 bridging OH per nm²", "note": "1s of O in SiMe3(OMe), bonded to C and Si, and to Hf of the surface; its sort is unchecked against measurements", "r²SCAN": 538.13, "HSE06": 538.11, "PBEsol": 538.15}], "agreement": {"margin": 0.1, "all methods": {"on_each_member's_sign": {"agree": 4, "disagree": 0}, "on_each_pair's_order": {"agree": 5, "disagree": 0, "too_close_to_tell": 1}}, "HSE06 against r²SCAN": {"on_each_member's_sign": {"agree": 4, "disagree": 0}, "on_each_pair's_order": {"agree": 5, "disagree": 0, "too_close_to_tell": 1}, "mean_difference": -0.0325, "mean_absolute_difference_as_percent_of_the_mean_size": 0.0, "mean_absolute_difference_in_changes_between_members_as_percent_of_their_mean_size": 2.8}, "PBEsol against r²SCAN": {"on_each_member's_sign": {"agree": 4, "disagree": 0}, "on_each_pair's_order": {"agree": 5, "disagree": 0, "too_close_to_tell": 1}, "mean_difference": 0.0525, "mean_absolute_difference_as_percent_of_the_mean_size": 0.0, "mean_absolute_difference_in_changes_between_members_as_percent_of_their_mean_size": 4.4}}}, {"quantity": "shift from free SiMe3(OMe)'s O bonded to C and Si, in eV", "methods_and_checks": ["Plane-wave PAW DFT in VASP 6.6.1, as the difference of total energies with and without a core hole, corrected on a surface for the hole's periodic images. Each functional takes the same structure, which r²SCAN+rVV10 in our DFT code relaxed, mostly from a learned potential's proposal. Each element's binding energies are tied to one measured line, so the functionals' agreement on their size shows little, and it's their changes between members that test them. The runs have a frozen core, and on our test molecules r²SCAN's 2p shifts of Al, Si, P and S were on average 6 to 7% larger than all-electron PySCF's, by up to 0.6 eV, and some metals' were off by as large a share or more. A small shift whose initial- and final-state parts nearly cancel can be off by a larger one. A member with unlike atoms of an element gives the sort that its note names. Unless the quantity names an element, that atom can be of another element from one member to the next, as the one that binds comes first. Outside metals each face has its own zero, its vacuum level, so a change of binding energy between faces includes that of their potentials, and spectra wouldn't show it as it stands. Members can differ in their site and coverage, and their own records have the known errors."], "members": [{"member": "hydroxylated α-Al₂O₃(0001), with 15.3 bridging OH per nm²", "note": "1s of O in SiMe3(OMe) (which has no bond to the surface), bonded to C and Si; counted from free SiMe3(OMe)'s O bonded to C and Si; its sort is unchecked against measurements", "r²SCAN": -0.57, "HSE06": -0.59, "PBEsol": -0.59}, {"member": "α-cristobalite SiO₂(101) with 4.9 single silanols per nm²", "note": "1s of O in SiMe3(OMe) (which has no bond to the surface), bonded to C and Si; counted from free SiMe3(OMe)'s O bonded to C and Si; its sort is unchecked against measurements", "r²SCAN": 0.45, "HSE06": 0.44, "PBEsol": 0.42}, {"member": "hydroxylated monoclinic ZrO₂(-111), with 4.5 bridging OH per nm²", "note": "1s of O in SiMe3(OMe), bonded to C and Si, and to Zr of the surface; counted from free SiMe3(OMe)'s O bonded to C and Si; its sort is unchecked against measurements", "r²SCAN": -0.06, "HSE06": -0.05, "PBEsol": -0.11}, {"member": "hydroxylated monoclinic HfO₂(-111), with 2.3 terminal OH and 2.3 bridging OH per nm²", "note": "1s of O in SiMe3(OMe), bonded to C and Si, and to Hf of the surface; counted from free SiMe3(OMe)'s O bonded to C and Si; its sort is unchecked against measurements", "r²SCAN": 0.55, "HSE06": 0.56, "PBEsol": 0.47}], "agreement": {"margin": 0.1, "all methods": {"on_each_member's_sign": {"agree": 3, "disagree": 0, "too_close_to_tell": 1}, "on_each_pair's_order": {"agree": 5, "disagree": 0, "too_close_to_tell": 1}}, "HSE06 against r²SCAN": {"on_each_member's_sign": {"agree": 3, "disagree": 0, "too_close_to_tell": 1}, "on_each_pair's_order": {"agree": 5, "disagree": 0, "too_close_to_tell": 1}, "mean_difference": -0.0025, "mean_absolute_difference_as_percent_of_the_mean_size": 3.1, "mean_absolute_difference_in_changes_between_members_as_percent_of_their_mean_size": 2.8}, "PBEsol against r²SCAN": {"on_each_member's_sign": {"agree": 3, "disagree": 0, "too_close_to_tell": 1}, "on_each_pair's_order": {"agree": 5, "disagree": 0, "too_close_to_tell": 1}, "mean_difference": -0.045, "mean_absolute_difference_as_percent_of_the_mean_size": 11.0, "mean_absolute_difference_in_changes_between_members_as_percent_of_their_mean_size": 5.2}}}, {"quantity": "C 1s binding energy from the clean face's vacuum level, in eV", "methods_and_checks": ["Plane-wave PAW DFT in VASP 6.6.1, as the difference of total energies with and without a core hole, corrected on a surface for the hole's periodic images. Each functional takes the same structure, which r²SCAN+rVV10 in our DFT code relaxed, mostly from a learned potential's proposal. Each element's binding energies are tied to one measured line, so the functionals' agreement on their size shows little, and it's their changes between members that test them. The runs have a frozen core, and on our test molecules r²SCAN's 2p shifts of Al, Si, P and S were on average 6 to 7% larger than all-electron PySCF's, by up to 0.6 eV, and some metals' were off by as large a share or more. A small shift whose initial- and final-state parts nearly cancel can be off by a larger one. A member with unlike atoms of an element gives the sort that its note names. Unless the quantity names an element, that atom can be of another element from one member to the next, as the one that binds comes first. Outside metals each face has its own zero, its vacuum level, so a change of binding energy between faces includes that of their potentials, and spectra wouldn't show it as it stands. Members can differ in their site and coverage, and their own records have the known errors."], "members": [{"member": "hydroxylated α-Al₂O₃(0001), with 15.3 bridging OH per nm²", "note": "1s of C in SiMe3(OMe) (which has no bond to the surface), bonded to 3 H and O; its sort is unchecked against measurements", "r²SCAN": 291.17, "HSE06": 291.19, "PBEsol": 291.07}, {"member": "α-cristobalite SiO₂(101) with 4.9 single silanols per nm²", "note": "1s of C in SiMe3(OMe) (which has no bond to the surface), bonded to 3 H and Si; its sort is unchecked against measurements", "r²SCAN": 289.78, "HSE06": 289.79, "PBEsol": 289.79}, {"member": "hydroxylated monoclinic ZrO₂(-111), with 4.5 bridging OH per nm²", "note": "1s of C in SiMe3(OMe), bonded to 3 H and Si; its sort is unchecked against measurements", "r²SCAN": 289.55, "HSE06": 289.59, "PBEsol": 289.57}, {"member": "hydroxylated monoclinic HfO₂(-111), with 2.3 terminal OH and 2.3 bridging OH per nm²", "note": "1s of C in SiMe3(OMe), bonded to 3 H and Si; its sort is unchecked against measurements", "r²SCAN": 289.86, "HSE06": 289.9, "PBEsol": 289.87}]}, {"quantity": "shift from free SiMe3(OMe)'s C bonded to 3 H and O, in eV", "methods_and_checks": ["Plane-wave PAW DFT in VASP 6.6.1, as the difference of total energies with and without a core hole, corrected on a surface for the hole's periodic images. Each functional takes the same structure, which r²SCAN+rVV10 in our DFT code relaxed, mostly from a learned potential's proposal. Each element's binding energies are tied to one measured line, so the functionals' agreement on their size shows little, and it's their changes between members that test them. The runs have a frozen core, and on our test molecules r²SCAN's 2p shifts of Al, Si, P and S were on average 6 to 7% larger than all-electron PySCF's, by up to 0.6 eV, and some metals' were off by as large a share or more. A small shift whose initial- and final-state parts nearly cancel can be off by a larger one. A member with unlike atoms of an element gives the sort that its note names. Unless the quantity names an element, that atom can be of another element from one member to the next, as the one that binds comes first. Outside metals each face has its own zero, its vacuum level, so a change of binding energy between faces includes that of their potentials, and spectra wouldn't show it as it stands. Members can differ in their site and coverage, and their own records have the known errors."], "members": [{"member": "hydroxylated α-Al₂O₃(0001), with 15.3 bridging OH per nm²", "note": "1s of C in SiMe3(OMe) (which has no bond to the surface), bonded to 3 H and O; counted from free SiMe3(OMe)'s C bonded to 3 H and O; its sort is unchecked against measurements", "r²SCAN": -0.96, "HSE06": -0.96, "PBEsol": -1.0}, {"member": "α-cristobalite SiO₂(101) with 4.9 single silanols per nm²", "note": "1s of C in SiMe3(OMe) (which has no bond to the surface), bonded to 3 H and O; counted from free SiMe3(OMe)'s C bonded to 3 H and O; its sort is unchecked against measurements", "r²SCAN": -0.07, "HSE06": -0.06, "PBEsol": -0.11}, {"member": "hydroxylated monoclinic ZrO₂(-111), with 4.5 bridging OH per nm²", "note": "1s of C in SiMe3(OMe), bonded to 3 H and O; counted from free SiMe3(OMe)'s C bonded to 3 H and O; its sort is unchecked against measurements", "r²SCAN": -0.97, "HSE06": -0.94, "PBEsol": -1.0}, {"member": "hydroxylated monoclinic HfO₂(-111), with 2.3 terminal OH and 2.3 bridging OH per nm²", "note": "1s of C in SiMe3(OMe), bonded to 3 H and O; counted from free SiMe3(OMe)'s C bonded to 3 H and O; its sort is unchecked against measurements", "r²SCAN": -0.3, "HSE06": -0.27, "PBEsol": -0.36}], "agreement": {"margin": 0.1, "all methods": {"on_each_member's_sign": {"agree": 3, "disagree": 0, "too_close_to_tell": 1}, "on_each_pair's_order": {"agree": 5, "disagree": 0, "too_close_to_tell": 1}}, "HSE06 against r²SCAN": {"on_each_member's_sign": {"agree": 3, "disagree": 0, "too_close_to_tell": 1}, "on_each_pair's_order": {"agree": 5, "disagree": 0, "too_close_to_tell": 1}, "mean_difference": 0.0175, "mean_absolute_difference_as_percent_of_the_mean_size": 3.0, "mean_absolute_difference_in_changes_between_members_as_percent_of_their_mean_size": 3.3}, "PBEsol against r²SCAN": {"on_each_member's_sign": {"agree": 3, "disagree": 0, "too_close_to_tell": 1}, "on_each_pair's_order": {"agree": 5, "disagree": 0, "too_close_to_tell": 1}, "mean_difference": -0.0425, "mean_absolute_difference_as_percent_of_the_mean_size": 7.4, "mean_absolute_difference_in_changes_between_members_as_percent_of_their_mean_size": 2.7}}}, {"quantity": "shift from free SiMe3(OMe)'s C bonded to 3 H and Si, in eV", "methods_and_checks": ["Plane-wave PAW DFT in VASP 6.6.1, as the difference of total energies with and without a core hole, corrected on a surface for the hole's periodic images. Each functional takes the same structure, which r²SCAN+rVV10 in our DFT code relaxed, mostly from a learned potential's proposal. Each element's binding energies are tied to one measured line, so the functionals' agreement on their size shows little, and it's their changes between members that test them. The runs have a frozen core, and on our test molecules r²SCAN's 2p shifts of Al, Si, P and S were on average 6 to 7% larger than all-electron PySCF's, by up to 0.6 eV, and some metals' were off by as large a share or more. A small shift whose initial- and final-state parts nearly cancel can be off by a larger one. A member with unlike atoms of an element gives the sort that its note names. Unless the quantity names an element, that atom can be of another element from one member to the next, as the one that binds comes first. Outside metals each face has its own zero, its vacuum level, so a change of binding energy between faces includes that of their potentials, and spectra wouldn't show it as it stands. Members can differ in their site and coverage, and their own records have the known errors."], "members": [{"member": "hydroxylated α-Al₂O₃(0001), with 15.3 bridging OH per nm²", "note": "1s of C in SiMe3(OMe) (which has no bond to the surface), bonded to 3 H and Si; counted from free SiMe3(OMe)'s C bonded to 3 H and Si; its sort is unchecked against measurements", "r²SCAN": -0.8, "HSE06": -0.8, "PBEsol": -0.83}, {"member": "α-cristobalite SiO₂(101) with 4.9 single silanols per nm²", "note": "1s of C in SiMe3(OMe) (which has no bond to the surface), bonded to 3 H and Si; counted from free SiMe3(OMe)'s C bonded to 3 H and Si; its sort is unchecked against measurements", "r²SCAN": -0.03, "HSE06": -0.04, "PBEsol": -0.08}, {"member": "hydroxylated monoclinic ZrO₂(-111), with 4.5 bridging OH per nm²", "note": "1s of C in SiMe3(OMe), bonded to 3 H and Si; counted from free SiMe3(OMe)'s C bonded to 3 H and Si; its sort is unchecked against measurements", "r²SCAN": -0.26, "HSE06": -0.25, "PBEsol": -0.29}, {"member": "hydroxylated monoclinic HfO₂(-111), with 2.3 terminal OH and 2.3 bridging OH per nm²", "note": "1s of C in SiMe3(OMe), bonded to 3 H and Si; counted from free SiMe3(OMe)'s C bonded to 3 H and Si; its sort is unchecked against measurements", "r²SCAN": 0.05, "HSE06": 0.07, "PBEsol": 0.01}], "agreement": {"margin": 0.1, "all methods": {"on_each_member's_sign": {"agree": 2, "disagree": 0, "too_close_to_tell": 2}, "on_each_pair's_order": {"agree": 5, "disagree": 0, "too_close_to_tell": 1}}, "HSE06 against r²SCAN": {"on_each_member's_sign": {"agree": 2, "disagree": 0, "too_close_to_tell": 2}, "on_each_pair's_order": {"agree": 5, "disagree": 0, "too_close_to_tell": 1}, "mean_difference": 0.005, "mean_absolute_difference_as_percent_of_the_mean_size": 3.5, "mean_absolute_difference_in_changes_between_members_as_percent_of_their_mean_size": 3.6}, "PBEsol against r²SCAN": {"on_each_member's_sign": {"agree": 2, "disagree": 0, "too_close_to_tell": 2}, "on_each_pair's_order": {"agree": 5, "disagree": 0, "too_close_to_tell": 1}, "mean_difference": -0.0375, "mean_absolute_difference_as_percent_of_the_mean_size": 13.2, "mean_absolute_difference_in_changes_between_members_as_percent_of_their_mean_size": 2.5}}}, {"quantity": "shift from the substrate's own line, of a surface atom that the species has changed, in eV", "methods_and_checks": ["Plane-wave PAW DFT in VASP 6.6.1, as the difference of total energies with and without a core hole, corrected on a surface for the hole's periodic images. Each functional takes the same structure, which r²SCAN+rVV10 in our DFT code relaxed, mostly from a learned potential's proposal. Each element's binding energies are tied to one measured line, so the functionals' agreement on their size shows little, and it's their changes between members that test them. The runs have a frozen core, and on our test molecules r²SCAN's 2p shifts of Al, Si, P and S were on average 6 to 7% larger than all-electron PySCF's, by up to 0.6 eV, and some metals' were off by as large a share or more. A small shift whose initial- and final-state parts nearly cancel can be off by a larger one. A member with unlike atoms of an element gives the sort that its note names. Unless the quantity names an element, that atom can be of another element from one member to the next, as the one that binds comes first. Outside metals each face has its own zero, its vacuum level, so a change of binding energy between faces includes that of their potentials, and spectra wouldn't show it as it stands. Members can differ in their site and coverage, and their own records have the known errors."], "members": [{"member": "hydroxylated monoclinic ZrO₂(-111), with 4.5 bridging OH per nm²", "note": "3d5/2 of surface Zr bonded to 6 O, and to O of the species; its sort is unchecked against measurements", "r²SCAN": 0.35, "HSE06": 0.38, "PBEsol": 0.32}, {"member": "hydroxylated monoclinic HfO₂(-111), with 2.3 terminal OH and 2.3 bridging OH per nm²", "note": "4f7/2 of surface Hf bonded to 6 O, and to O of the species; its sort is unchecked against measurements", "r²SCAN": 0.28, "HSE06": 0.31, "PBEsol": 0.25}], "agreement": {"margin": 0.1, "all methods": {"on_each_member's_sign": {"agree": 2, "disagree": 0}, "on_each_pair's_order": {"agree": 0, "disagree": 0, "too_close_to_tell": 1}}, "HSE06 against r²SCAN": {"on_each_member's_sign": {"agree": 2, "disagree": 0}, "on_each_pair's_order": {"agree": 0, "disagree": 0, "too_close_to_tell": 1}, "mean_difference": 0.03, "mean_absolute_difference_as_percent_of_the_mean_size": 9.5, "mean_absolute_difference_in_changes_between_members_as_percent_of_their_mean_size": null}, "PBEsol against r²SCAN": {"on_each_member's_sign": {"agree": 2, "disagree": 0}, "on_each_pair's_order": {"agree": 0, "disagree": 0, "too_close_to_tell": 1}, "mean_difference": -0.03, "mean_absolute_difference_as_percent_of_the_mean_size": 9.5, "mean_absolute_difference_in_changes_between_members_as_percent_of_their_mean_size": null}}}]}